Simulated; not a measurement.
{"formula": "Sb3SeCl7", "space_group": "Cm", "property": "Mössbauer parameters", "of": {"nucleus": "121Sb"}, "method": {"name": "r²SCAN+rVV10", "program": "dft", "known_error": "In our tests its isomer shifts missed 16 measured ones by 0.5 mm/s on average, and its quadrupole couplings missed 83 measured ones of various elements, three of them Sb's, by 10% in the median."}, "notes": ["The parameters are for atoms at rest. Velocities are for the γ ray of 37.13 keV. The coupling is eQVzz, for the ground level's tabulated quadrupole moment Q of −543 mb (Stone, IAEA, INDC(NDS)-0833, 2021). A site's number counts its element's sites in the structure's order.", "The isomer shift is against InSb, from the density at the nucleus by a straight line that is fitted to the measured shifts of 16 sites. In our tests that line put InSb itself at +0.47 mm/s, and not at zero. How well it ranks similar crystals hasn't been tested.", "Spin–orbit coupling is left out, which can move the gradients at and beside Sb. In our tests it moved some heavy elements' by next to nothing, and Bi's in Bi₂Se₃ by over half.", "Where the asymmetry is near 1, the signs and Vzz's axis say little.", "The remaining notes are on the crystal's structure and ground state.", "The gap of a halide in r²SCAN+rVV10 is typically 25 to 35% too narrow, by our tests."], "structure": {"cell": {"a": 11.777, "b": 7.853, "c": 9.4, "beta": 128.23}, "sites": [["Sb", "2a", 0, 0, 0], ["Sb", "4b", 0.2496, 0.2473, 0.4786], ["Se", "2a", 0.0357, 0, 0.3062], ["Cl", "2a", 0.448, 0, 0.6231], ["Cl", "2a", 0.556, 0, 0.3222], ["Cl", "2a", 0.9663, 0, 0.6316], ["Cl", "4b", 0.2517, 0.2589, 0.2255], ["Cl", "4b", 0.3233, 0.2744, 0.8812]], "relaxed_in": "r²SCAN+rVV10", "starting_structure": "a calculated one from the Alexandria database"}, "values": {"sites": {"Sb1": {"isomer_shift_mm_per_s": -6.81, "quadrupole_coupling_mm_per_s": 10.32, "Vzz_1e21_V_per_m2": -23.5, "asymmetry": 0.34, "Vzz_axis": "at 67° to its shortest bond (to Cl)"}, "Sb2": {"isomer_shift_mm_per_s": -8.24, "quadrupole_coupling_mm_per_s": -6.63, "Vzz_1e21_V_per_m2": 15.1, "asymmetry": 0.87, "Vzz_axis": "towards a neighbouring Cl"}}, "mean_isomer_shift_mm_per_s": -7.76}, "ground_state": {"method": "r²SCAN+rVV10", "program": "dft", "energy_above_hull_meV_per_atom": 61, "magnetic_order": "none"}, "notes_on_the_results": {"notes": ["By Löwdin's projections, Sb1's valence shell holds 1.88 s and 2.14 p electrons, of which the p orbital along the axis of Vzz holds 0.86 electrons, and the two across it 0.64 each on average; Sb2's valence shell holds 1.92 s and 2.08 p electrons, of which the p orbital along the axis of Vzz holds 0.63 electrons, and the two across it 0.73 each on average. These counts move charge from anions to cations, so they compare only between sites with like neighbours, and to about 0.03 electron. In our tests such counts followed large changes of a gradient, but not always those of about 10%. In a few test crystals an s electron was worth about −19 mm/s of shift, and a p electron +1."]}, "run_times": {"this_property": ["r²SCAN+rVV10 single point with electric field gradients (11 atoms, 120 k-points): 18 s on 16 vCPUs (Intel Xeon).", "r²SCAN+rVV10 single point (11 atoms, 120 k-points): 29 s on 16 vCPUs (Intel Xeon).", "Together these used 13 vCPU-minutes."]}}